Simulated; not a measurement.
{"formula": "RbAgO", "space_group": "I4/mmm", "property": "effective masses", "method": {"name": "r²SCAN without spin–orbit coupling or phonons, as the bare bands' conductivity masses, averaged over each edge's carriers at 300 K", "program": "The DFT code and BoltzTraP2 26.3.1", "known_error": "We have no test on bands as narrow as its holes', whose masses depend strongly on the functional, and whose real carriers often hop as small polarons, while in our tests the electrons' masses of 12 semiconductors were 8% off HSE06's."}, "notes": ["A carrier's mass is the harmonic mean over directions.", "The distance to the next band is the least at one k-point, among the states within 0.1 eV of the edge.", "Values are capped at 50 mₑ. A heavier mass is only rough, and the interpolation's noise can make it far too light.", "Coordinates of k are in the reciprocal axes of the conventional cell.", "The remaining notes are on the crystal's structure and ground state.", "r²SCAN puts Cu's and Ag's filled d levels too high, so such a compound's gap is typically 0.8 to 1.5 eV too narrow, and can close."], "values": {"electron_mass_mₑ": 0.63, "electron_masses_by_direction_mₑ": {"in the ab plane": 0.44, "along c": 4.6}, "electron_density_of_states_mass_mₑ": 0.88, "effective_density_of_conduction_states_at_300_K_per_cm3": 2.1e+19, "conduction_bottom_at": "Γ", "distance_to_the_next_conduction_band_eV": 0.69, "hole_mass_mₑ": 4.8, "hole_masses_by_direction_mₑ": {"in the ab plane": "over 50", "along c": 1.6}, "hole_density_of_states_mass_mₑ": 12, "effective_density_of_valence_states_at_300_K_per_cm3": 1e+21, "valence_top_at": "zone-boundary point k = (0.5, 0.5, 0)", "distance_to_the_next_valence_band_eV": 0.27}, "structure": {"cell": {"a": 10.043, "c": 5.794}, "sites": [["Rb", "8i", 0.3144, 0, 0], ["Ag", "8h", 0.3549, 0.3549, 0], ["O", "8j", 0.2111, 0.5, 0]], "relaxed_in": "r²SCAN", "starting_structure": "a measured one from the Crystallography Open Database"}, "ground_state": {"method": "r²SCAN", "program": "dft", "energy_above_hull_meV_per_atom": 0, "magnetic_order": "none"}, "notes_on_the_results": {"notes": ["The valence band comes within 0.02 eV of its top at Γ too.", "Holes, whose edge lies at the zone-boundary point k = (0.5, 0.5, 0): 1200 mₑ in the ab plane and 1.61 along c, with a harmonic mean of 4.82. Their band comes within 0.02 eV of that edge at Γ, where the gap counts as direct. Their density-of-states mass, with all bands and valleys, is 11.8 mₑ. At the edge's own wavevector, the next band lies 0.37 eV lower. Among the states within 0.1 eV of the edge, that vertical distance falls to about 0.27 eV."]}, "run_times": {"this_property": ["r²SCAN single point with band energies, 2 runs (12 atoms, 32 k-points): 14 s (bands at 26 k-points) and 18 s (bands at 51 k-points) on 4 vCPUs (AMD EPYC).", "r²SCAN single point with band energies, 4 runs (12 atoms, 32 k-points): from 11 s to 28 s (both of those: bands at 320 k-points) on 16 vCPUs (AMD EPYC), summing to 66 s.", "BoltzTraP2, band interpolation and Boltzmann transport (12 atoms, 4 bands, 403 irreducible k-points): 10 s on 4 vCPUs (AMD EPYC).", "Together these used 20 vCPU-minutes."]}}